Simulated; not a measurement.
{"formula": "TlTbSe2", "space_group": "R-3m", "property": "electric field gradients and quadrupole couplings", "method": {"name": "r²SCAN+rVV10", "program": "our DFT code", "known_error": "In our tests on 74 crystals, 83 quadrupole couplings of various elements lay typically 10% from the measured ones, and within 25% four times in five, though small ones can be far off."}, "notes": ["The gradients are for atoms at rest. Vzz is the tensor's principal value of largest size.", "Spin–orbit coupling is left out, which can move the gradients at and beside Tl. In our tests it moved some heavy elements' by next to nothing, and Bi's in Bi₂Se₃ by over half.", "We haven't compared a gradient at Tl with measurement, so the known error doesn't cover it.", "The remaining notes are on the crystal's structure and ground state.", "Tb is calculated as trivalent, with its 4f electrons held in the core, so their moment and levels are left out. Its PAW file is pslibrary's, regenerated with an added f projector that was set by agreement with VASP.", "The gap in r²SCAN+rVV10 is typically 20 to 30% too narrow, by our tests.", "The ground state's values with spin–orbit coupling are our DFT code's without it, plus the changes that VASP finds in r²SCAN, since our DFT code can't add it with our PAW files that hold 4f electrons in the core."], "values": {"sites": {"Tl": {"Vzz_1e21_V_per_m2": -6.09, "asymmetry": 0.0}, "Tb": {"Vzz_1e21_V_per_m2": null}, "Se": {"Vzz_1e21_V_per_m2": 2.56, "asymmetry": 0.0, "Vzz_axis": "along c"}}}, "structure": {"cell": {"a": 4.147, "c": 23.076}, "sites": [["Tl", "3a", 0, 0, 0], ["Tb", "3b", 0, 0, 0.5], ["Se", "6c", 0, 0, 0.2356]], "relaxed_in": "r²SCAN+rVV10", "starting_structure": "a calculated one from the Materials Project"}, "ground_state": {"method": "r²SCAN+rVV10", "program": "our DFT code", "energy_above_hull_meV_per_atom": 0, "magnetic_order_without_4f_moments": "none"}, "notes_on_the_results": {"notes": ["In 10²¹ V/m², Vzz comes out as +1.5 (asymmetry 0.00) at Tb. That isn't given as a value, since the 4f electrons are frozen as a round shell, which leaves out their own gradient.", "By Löwdin's projections, Se's p orbital along the axis of Vzz holds 1.54 electrons, and the two across it 1.58 each on average. These counts move charge from anions to cations, so they compare only between sites with like neighbours, and to about 0.03 electron. In our tests an imbalance of under 0.2 electron followed the gradient poorly."]}, "run_times": {"this_property": ["Our DFT code, r²SCAN+rVV10 single point with electric field gradients (4 atoms, 392 k-points): 8 s on 4 vCPUs (AMD EPYC).", "Our DFT code, r²SCAN+rVV10 single point (4 atoms, 392 k-points): 12 s on 4 vCPUs (Intel Xeon).", "Together these used 80 vCPU-seconds."]}}